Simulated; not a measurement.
{"formula": "NH4SbF6", "space_group": "C2/c", "property": "Mössbauer parameters", "of": {"nucleus": "121Sb"}, "method": {"name": "r²SCAN+rVV10", "program": "dft", "known_error": "In our tests its isomer shifts missed 16 measured ones by 0.5 mm/s on average, and its quadrupole couplings missed 83 measured ones of various elements, three of them Sb's, by 10% in the median."}, "notes": ["The parameters are for atoms at rest. Velocities are for the γ ray of 37.13 keV. The coupling is eQVzz, for the ground level's tabulated quadrupole moment Q of −543 mb (Stone, IAEA, INDC(NDS)-0833, 2021).", "The isomer shift is against InSb, from the density at the nucleus by a straight line that is fitted to the measured shifts of 16 sites. In our tests that line put InSb itself at +0.47 mm/s, and not at zero. How well it ranks similar crystals hasn't been tested.", "Spin–orbit coupling is left out, which can move the gradients at and beside Sb. In our tests it moved some heavy elements' by next to nothing, and Bi's in Bi₂Se₃ by over half.", "The remaining notes are on the crystal's structure and ground state.", "In a crystal of molecules, the gap in r²SCAN+rVV10 was typically 35 to 45% narrower than by G₀W₀ in our tests."], "structure": {"cell": {"a": 10.165, "b": 4.896, "c": 9.928, "beta": 99.48}, "sites": [["N", "4e", 0, 0.1132, 0.25], ["H", "8f", 0.0564, -0.0059, 0.1969], ["H", "8f", 0.0604, 0.2372, 0.3166], ["Sb", "4c", 0.25, 0.25, 0], ["F", "8f", 0.0928, 0.4056, 0.8994], ["F", "8f", 0.1474, 0.0577, 0.5358], ["F", "8f", 0.2157, 0.4156, 0.1625]], "relaxed_in": "r²SCAN+rVV10", "starting_structure": "a guess, made by putting other elements into another crystal's structure, and relaxing or resizing it with learned potentials"}, "values": {"sites": {"Sb": {"isomer_shift_mm_per_s": 9.93, "quadrupole_coupling_mm_per_s": 1.09, "Vzz_1e21_V_per_m2": -2.49, "asymmetry": 0.7, "Vzz_axis": "at 12° to its shortest bond (to F)"}}}, "ground_state": {"method": "r²SCAN+rVV10", "program": "dft", "energy_above_hull_meV_per_atom": 0, "magnetic_order": "none"}, "notes_on_the_results": {"notes": ["By Löwdin's projections, Sb's valence shell holds 0.88 s and 1.47 p electrons, of which the p orbital along the axis of Vzz holds 0.49 electrons, and the two across it 0.49 each on average. These counts move charge from anions to cations, so they compare only between sites with like neighbours, and to about 0.03 electron. In our tests an imbalance of under 0.2 electron followed the gradient poorly. In a few test crystals an s electron was worth about −19 mm/s of shift, and a p electron +1."]}, "run_times": {"this_property": ["r²SCAN+rVV10 single point with electric field gradients (24 atoms, 180 k-points): 11 s on 16 vCPUs (Intel Xeon).", "r²SCAN+rVV10 single point (24 atoms, 180 k-points): 17 s on 16 vCPUs (Intel Xeon).", "Together these used 7.5 vCPU-minutes."]}}